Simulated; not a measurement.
{"formula": "K2LaBiO4", "space_group": "P2/m", "property": "relaxed structure and formation energy", "method": {"name": "r²SCAN", "program": "dft", "known_error": "On oxides and halides in our tests, it missed measured formation enthalpies by 0.07 eV per atom and volumes by 1% on average. Its competing phases and elements may have used any of our builds. Put on one zero, their energies agreed within 0.13 meV per atom in nine of ten, but about one magnetic run in fifty ended in another state."}, "notes": ["A learned potential took the relaxation's first steps, and DFT finished it. No distortion of lower symmetry was looked for, except any that an order of spins or orbitals brings, so the crystal may be unstable against one.", "The values with spin–orbit coupling rest on a further run, with no atom moved. All the others leave it out. In our tests on four compounds of Pb, formation energies lay 0.12 eV per atom below measured enthalpies on average without the coupling, and 0.03 below with it.", "The hull is built from a list of measured and predicted phases of these elements, in the same method. Most of those were relaxed by a learned potential and then loosely by DFT, which in a few left the potential's cell as it was.", "Without spin–orbit coupling, which lowers free atoms of Tl, Pb, Bi and Po, the cohesive energy is too high.", "A label such as K1 counts that element's sites, in the structure's order.", "The formation energy is relative to bcc K, double hcp La, rhombohedral Bi and O₂ molecules.", "Our list of phases has no other structure of this formula, so none was compared.", "With spin–orbit coupling a gap in r²SCAN is usually too narrow, so it needn't be nearer the real one than the gap without."], "values": {"formation_energy_eV_per_atom": -2.136, "energy_above_hull_meV_per_atom": 57, "cohesive_energy_eV_per_atom": 4.55, "band_gap_eV": 2.31, "gap_is_direct": false, "least_direct_gap_eV": 2.7, "density_g_per_cm3": 5.67, "volume_Å3_per_atom": 17.94, "magnetic_order": "none", "formation_energy_with_spin_orbit_eV_per_atom": -2.078, "band_gap_with_spin_orbit_eV": 1.92, "least_direct_gap_with_spin_orbit_eV": 2.31, "dimensions_of_bonding": 3, "is_polar": false, "nearest_neighbours_Å": {"Bi–O": 2.42, "La–O": 2.44, "K–O": 2.8}, "neighbours": {"K1": "6 O (4 at 2.81 and 2 at 2.83 Å) [KO₆ octahedron, angles 81 to 99°]", "K2": "6 O (2 at 2.80 and 4 at 2.83 Å) [KO₆ octahedron, angles 80 to 100°]", "La": "6 O (4 at 2.44 and 2 at 2.45 Å) [LaO₆ octahedron, angles 83 to 97°]", "Bi": "6 O (2 at 2.42 and 4 at 2.45 Å) [BiO₆ octahedron, angles 84 to 96°]", "O1": "1 Bi at 2.42 Å, 2 La at 2.44 Å and 3 K at 2.83 Å", "O2": "1 La at 2.45 Å, 2 Bi at 2.45 Å and 3 K (1 at 2.80 and 2 at 2.81 Å)"}, "shortest_distances_of_other_pairs_Å": {"K–K": 3.64, "La–Bi": 3.64, "La–La": 3.66, "Bi–Bi": 3.66, "K–La": 3.76, "K–Bi": 3.76}, "lowest_mixture_of_other_formulas": [{"formula": "K3LaBi2O6", "space_group": "P-3m1", "share_of_atoms": 0.5, "formation_energy_eV_per_atom": -1.965, "structure_is_by_analogy": true}, {"formula": "K3BiO3", "space_group": "I-43m", "share_of_atoms": 0.292, "formation_energy_eV_per_atom": -1.521, "structure_is_from": "the Materials Project"}, {"formula": "La2O3", "space_group": "P-3m1", "share_of_atoms": 0.208, "formation_energy_eV_per_atom": -3.683, "structure_is_from": "the Materials Project"}], "energy_above_that_mixture_meV_per_atom": 57}, "structure": {"cell": {"a": 6.297, "b": 3.659, "c": 6.573, "beta": 108.6}, "sites": [["K", "1a", 0, 0, 0], ["K", "1e", 0.5, 0.5, 0], ["La", "1f", 0, 0.5, 0.5], ["Bi", "1g", 0.5, 0, 0.5], ["O", "2m", 0.2335, 0, 0.6963], ["O", "2n", 0.2665, 0.5, 0.2989]], "relaxed_in": "r²SCAN", "before_relaxation": {"source": "a calculated one from the Alexandria database", "space_group": "P2/m", "cell": {"a": 6.331, "b": 3.682, "c": 6.658, "beta": 108.46}, "sites": [["K", "1a", 0, 0, 0], ["K", "1e", 0.5, 0.5, 0], ["La", "1f", 0, 0.5, 0.5], ["Bi", "1g", 0.5, 0, 0.5], ["O", "2m", 0.2311, 0, 0.6943], ["O", "2n", 0.2654, 0.5, 0.2999]]}}, "notes_on_the_results": {"notes": ["Through its 6 O, La shares edges with 2 La and 4 Bi. Through its 6 O, Bi shares edges with 4 La and 2 Bi. That count leaves out K.", "No moments survive from a start with parallel spins.", "The band gap is indirect, from the zone-boundary point k = (0, 0.5, 0.5) to the zone-boundary point k = (0.5, 0, 0). The least direct gap lies at the zone-boundary point k = (0.5, 0, 0). Here k is in the reciprocal axes of the conventional cell.", "Without spin–orbit coupling, a wide gap in r²SCAN of an oxide of Bi is typically within about 10% of the measured edge of absorption."]}, "run_times": {"relaxation_and_ground_state": ["The learned potential PET-MAD, first guess at the structure, which DFT may not use (8 atoms): 9 s on 4 vCPUs (Intel Xeon).", "r²SCAN single point, 3 runs (8 atoms): from 9 s (48 k-points) to 18 s (250 k-points) on 4 vCPUs (Intel Xeon), summing to 40 s.", "r²SCAN relaxation (8 atoms, 60 k-points, 5 steps): 14 s on 4 vCPUs (Intel Xeon).", "r²SCAN single point with band energies, 2 runs (8 atoms, 60 k-points): 11 s (bands at 31 k-points) and 15 s (bands at 139 k-points) on 4 vCPUs (Intel Xeon).", "r²SCAN+SOC single point with band energies (8 atoms, 48 k-points, bands at 12 k-points): 19 s on 4 vCPUs (Intel Xeon).", "r²SCAN+SOC single point with band energies (8 atoms, 48 k-points, with a search for the band edges over many further k-points): 11 s on 16 vCPUs (Intel Xeon).", "Together these used 10 vCPU-minutes."]}}